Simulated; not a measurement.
{"formula": "NbAuZnAl", "space_group": "Pmmm", "property": "electric field gradients and quadrupole couplings", "method": {"name": "r²SCAN", "program": "dft", "known_error": "These runs use's own PAW data, which differ from the ground state's."}, "notes": ["The gradients are for atoms at rest. Vzz is the tensor's principal value of largest size. A coupling is the size of eQVzz/h, for the isotope's tabulated quadrupole moment Q (Stone, IAEA, INDC(NDS)-0833, 2021).", "Spin–orbit coupling is left out, which can move the gradients at and beside Au. In our tests it moved some heavy elements' by next to nothing, and Bi's in Bi₂Se₃ by over half."], "caution": "Some of these results are doubtful; see the notes after them.", "structure": {"cell": {"a": 3.795, "b": 4.071, "c": 4.132}, "sites": [["Nb", "1a", 0, 0, 0], ["Au", "1g", 0, 0.5, 0.5], ["Zn", "1d", 0.5, 0, 0.5], ["Al", "1f", 0.5, 0.5, 0]], "relaxed_in": "r²SCAN", "starting_structure": "a calculated one from the Alexandria database"}, "values": {"sites": {"Nb": {"Vzz_1e21_V_per_m2": 1.09, "asymmetry": 0.74, "isotope": "93Nb", "quadrupole_coupling_size_MHz": 8.4, "highest_NQR_line_MHz": 1.33}, "Au": {"Vzz_1e21_V_per_m2": 29.6, "asymmetry": 0.13, "Vzz_axis": "along a", "isotope": "197Au", "quadrupole_coupling_size_MHz": 391, "highest_NQR_line_MHz": 196}, "Zn": {"Vzz_1e21_V_per_m2": 4.74, "asymmetry": 0.18, "isotope": "67Zn", "quadrupole_coupling_size_MHz": 14.0, "highest_NQR_line_MHz": 4.17}, "Al": {"Vzz_1e21_V_per_m2": 3.42, "asymmetry": 0.14, "isotope": "27Al", "quadrupole_coupling_size_MHz": 12.1, "highest_NQR_line_MHz": 3.62}}}, "ground_state": {"method": "r²SCAN", "program": "dft", "energy_above_hull_meV_per_atom": 58, "magnetic_order": "none"}, "notes_on_the_results": {"notes": ["By Löwdin's projections in the DFT code, Au's d orbitals hold 9.58 electrons, and dxy + dx²−y² − (dxz + dyz)/2 − dz² is −0.06, with z along the axis of Vzz. These counts move charge from anions to cations, so they compare only between sites with like neighbours, and to about 0.03 electron. A positive imbalance makes Vzz more positive, but uneven p orbitals, which aren't counted, often outweigh it.", "The gradient at Au is less sure than the known error says. Those of linear gold(I) were 11 to 38% too small, and those of square-planar gold(III) up to 1.9 mm/s off, most of all where the measured one is near zero.", "At Nb, Zn and Al, a coarser mesh of k-points may change the gradient by up to a quarter, or by 0.04 × 10²¹ V/m² where it is small."]}, "run_times": {"this_property": ["r²SCAN single point with electric field gradients (4 atoms, 15,162 k-points): 2.6 min on 4 vCPUs (Intel Xeon).", "r²SCAN single point with electric field gradients on a coarser k-mesh as a check (4 atoms, 5,880 k-points): 28 s on 4 vCPUs (Intel Xeon).", "r²SCAN single point (4 atoms, 3,072 k-points): 27 s on 4 vCPUs (AMD EPYC).", "Together these used 14 vCPU-minutes."]}}